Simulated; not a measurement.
{"formula": "Zn2Si2SbAs3", "space_group": "C2", "property": "point defect", "of": {"defect": "Fe on Zn's site"}, "method": {"name": "HSE06 supercell at one k-point, with the atoms held where r²SCAN left them after a search in PBEsol, and corrected for its size", "program": "VASP 6.6.1, with our DFT code for the band gap and the permittivities, and pydefect 0.10.1 for the correction", "known_error": "Twelve levels of V to Ni in five semiconductors, none an oxide or halide, lay 0.2 eV too near the valence band on average and up to 0.75."}, "notes": ["Charges from +2 to −4 were calculated, in a supercell of 48 atoms whose images lie 10.6 Å apart. There, at one mean-value k-point, away from Γ, VASP relaxed 38 defect structures with PBEsol, and then, with r²SCAN, the best at each charge that the defect held. A relaxation stops, often at its first step in the second functional, once it is predicted to gain under 4 meV more in the first or 8 meV in the second, and that gain is counted. One that runs out of steps may have up to 50 meV left. The size correction (after Kumagai and Oba) uses a static permittivity of 13.1 to 13.9 by axis.", "Where Fe has a partly filled d or f shell, its levels are less sure, since its structures and spins come from semilocal functionals, and a hybrid too can misplace such a shell.", "An electron that might trap itself beside it wasn't sought. Only the nearest neighbours are listed, so longer bonds may be left out."], "caution": "The crystal's structure or ground state is in some doubt; see the notes after the results.", "values": {"host_band_gap_eV": 1.38, "stable_charges": [0, -1], "transition_levels": [{"charges": "0/-1", "above_valence_band_eV": 1.25, "below_conduction_band_eV": 0.14}]}, "structure": {"cell": {"a": 12.498, "b": 5.71, "c": 5.738, "beta": 116.67}, "sites": [["Zn", "4c", 0.1306, 0, 0.8673], ["Si", "4c", 0.1291, 0.5255, 0.3906], ["Sb", "2a", 0, 0.2702, 0], ["As", "2b", 0, 0.755, 0.5], ["As", "4c", 0.2499, 0.2658, 0.7359]], "relaxed_in": "r²SCAN", "starting_structure": "a calculated one, made by putting other elements into a structure from the Materials Project or the Crystallography Open Database and relaxing it with the learned potential PET-OMat"}, "ground_state": {"method": "r²SCAN", "program": "our DFT code", "energy_above_hull_meV_per_atom": 32, "magnetic_order": "none"}, "notes_on_the_results": {"notes": ["VASP then ran HSE06 on three of the defect's structures and on the perfect cell, with the atoms held. Those are the states that were stable in r²SCAN or might become so, with any other spin that lay lowest in PBEsol but that neither of the two could hold, and the hybrid hasn't tested any other charge. The valence-band top is the perfect cell's highest level, moved by r²SCAN's step from its k-point to the true top, and the gap of 1.4 eV is HSE06's by our DFT code. These values leave out spin–orbit coupling, which narrows the ground state's gap by 0.09 eV.", "As the Fermi level rises through the gap, the defect's charge goes from 0 to −1. (0/−1) lies 1.25 eV above the valence-band top and 0.14 eV below the conduction-band bottom. No positive state was found to be stable in the gap (though the crossing (+1/0) lies only 0.23 eV inside the valence band).", "Counting from the valence-band top, the study from r²SCAN's energies, in the same gap, has (+1/0) at 0.08 eV; (0/−1) at 0.94 eV.", "At a charge of 0, with four unpaired electrons and 96% of the atoms' spin on one Fe, it has 3 As at 2.41 to 2.45 Å and 1 Sb at 2.59 Å, where Zn had 3 As at 2.44 to 2.48 Å and 1 Sb at 2.60 Å. At a charge of −1, with three unpaired electrons and 96% of the atoms' spin on one Fe, it has 3 As at 2.37 to 2.40 Å and 1 Sb at 2.54 Å, where Zn had 3 As at 2.44 to 2.48 Å and 1 Sb at 2.60 Å.", "The remaining notes are on the crystal's structure and ground state.", "Without spin–orbit coupling, a narrow gap in r²SCAN of a compound of Sb, Te, Hg or Tl can be too wide as well as too narrow."]}, "run_times": {"this_property": ["Our DFT code, r²SCAN single point (8 atoms, 48 k-points): 6 s on 4 vCPUs (AMD EPYC 9R45).", "Our DFT code, HSE06 single point with band energies (8 atoms, 75 k-points, bands at 2 k-points): 1.7 min on 16 vCPUs (AMD EPYC).", "Our DFT code, r²SCAN single point with band energies (8 atoms, 5×5×5 k-mesh, bands at 4 k-points): 13 s on 4 vCPUs (Intel Xeon 6975P-C).", "Our DFT code, r²SCAN DFPT Γ-point phonons, permittivity and Born charges with their ground state (8 atoms, 128 k-points, 432-point k-mesh for the density and further k-points of its own for the field's response): 4.8 min on 16 vCPUs (AMD EPYC).", "pydefect, finite-size charge corrections, 45 runs: 2 to 4 s each on 4 vCPUs (AMD EPYC), summing to 2.1 min.", "Its runs, timed or not, include those on the perfect crystal, and the semilocal search for the defect's structures."]}}